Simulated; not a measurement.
{"formula": "K5ReO6", "space_group": "C2/m", "property": "relaxed structure and formation energy", "method": {"name": "r²SCAN", "program": "dft", "known_error": "On oxides and halides in our tests, it missed measured formation enthalpies by 0.07 eV per atom and volumes by 1% on average. Its competing phases and elements may have used any of our builds. Put on one zero, their energies agreed within 0.13 meV per atom in nine of ten, but about one magnetic run in fifty ended in another state."}, "notes": ["A learned potential took the relaxation's first steps, and DFT finished it. No distortion of lower symmetry was looked for, except any that an order of spins or orbitals brings, so the crystal may be unstable against one.", "The values with spin–orbit coupling rest on a further run, with no atom moved. All the others leave it out.", "The hull is built from a list of measured and predicted phases of these elements, in the same method. Most of those were relaxed by a learned potential and then loosely by DFT, which in a few left the potential's cell as it was.", "In our tests the cohesive energies of 22 transition metals missed by 0.4 eV per atom on average, and a compound carries its elements' errors in proportion.", "A label such as K1 counts that element's sites, in the structure's order.", "The formation energy is relative to bcc K, hcp Re and O₂ molecules.", "Our list of phases has no other structure of this formula, so none was compared.", "The gap in r²SCAN is typically 20 to 30% too narrow, by our tests."], "values": {"formation_energy_eV_per_atom": -1.844, "energy_above_hull_meV_per_atom": 0, "cohesive_energy_eV_per_atom": 4.25, "band_gap_eV": 2.83, "gap_is_direct": false, "least_direct_gap_eV": 2.85, "density_g_per_cm3": 4.0, "volume_Å3_per_atom": 16.52, "magnetic_order": "none", "formation_energy_with_spin_orbit_eV_per_atom": -1.839, "band_gap_with_spin_orbit_eV": 2.75, "least_direct_gap_with_spin_orbit_eV": 2.75, "dimensions_of_bonding": 3, "is_polar": false, "nearest_neighbours_Å": {"Re–O": 1.89, "K–O": 2.59}, "neighbours": {"K1": "6 O (4 at 2.59 and 2 at 3.25 Å)", "K2": "6 O (2 at 2.60, 2 at 2.61 and 2 at 3.16 Å)", "K3": "6 O (4 at 2.65 and 2 at 2.69 Å)", "Re": "6 O (2 at 1.89 and 4 at 1.90 Å) [ReO₆ octahedron]", "O1": "1 Re at 1.89 Å and 5 K (2 at 2.60, 2 at 2.65 and 1 at 3.25 Å)", "O2": "1 Re at 1.90 Å and 5 K (4 at 2.59 to 2.69 and 1 at 3.16 Å)"}, "shortest_distances_of_other_pairs_Å": {"K–K": 3.56, "K–Re": 3.56}, "lowest_mixture_of_other_formulas": [{"formula": "K3ReO5", "space_group": "P3_121", "share_of_atoms": 0.75, "formation_energy_eV_per_atom": -1.99, "structure_is_by_analogy": true}, {"formula": "K2O", "space_group": "Fm-3m", "share_of_atoms": 0.25, "formation_energy_eV_per_atom": -1.167, "structure_is_from": "the Materials Project"}], "energy_above_that_mixture_meV_per_atom": -61}, "structure": {"cell": {"a": 6.337, "b": 10.846, "c": 6.166, "beta": 110.65}, "sites": [["K", "2a", 0, 0, 0], ["K", "4g", 0, 0.3322, 0], ["K", "4h", 0, 0.1662, 0.5], ["Re", "2d", 0, 0.5, 0.5], ["O", "4i", 0.3195, 0, 0.6875], ["O", "8j", 0.1868, 0.3763, 0.6921]], "relaxed_in": "r²SCAN", "before_relaxation": {"source": "a calculated one, made by putting other elements into a structure from the Materials Project or the Crystallography Open Database and relaxing it with the learned potential PET-OMat", "space_group": "C2/m", "cell": {"a": 6.44, "b": 11.035, "c": 6.295, "beta": 110.83}, "sites": [["K", "2a", 0, 0, 0], ["K", "4g", 0, 0.3367, 0], ["K", "4h", 0, 0.1666, 0.5], ["Re", "2d", 0, 0.5, 0.5], ["O", "4i", 0.3183, 0, 0.6843], ["O", "8j", 0.186, 0.3766, 0.6927]]}}, "notes_on_the_results": {"notes": ["The relaxed crystal is itself among the listed phases, one built by analogy with a form of Na₅ReO₆.", "No moments survive from a start with parallel spins.", "The band gap is indirect, from the zone-boundary point k = (0, 1, 0.5) to the zone-boundary point k = (0, 1, 0). The least direct gap lies at the zone-boundary point k = (0.5, 0.5, −0.5). Here k is in the reciprocal axes of the conventional cell."]}, "run_times": {"relaxation_and_ground_state": ["The learned potential PET-MAD, first guess at the structure, which DFT may not use (12 atoms): 12 s on 4 vCPUs (AMD EPYC).", "r²SCAN single point, 3 runs (12 atoms): from 5 s (36 k-points) to 14 s (6×6×6 k-mesh) on 4 vCPUs (AMD EPYC), summing to 27 s.", "r²SCAN relaxation (12 atoms, 60 k-points, 5 steps): 5 s on 16 vCPUs (Intel Xeon).", "r²SCAN single point with band energies (12 atoms, 60 k-points, bands at 106 k-points): 5 s on 16 vCPUs (AMD EPYC).", "r²SCAN single point with band energies (12 atoms, 60 k-points, bands at 53 k-points): 9 s on 4 vCPUs (AMD EPYC).", "r²SCAN+SOC single point with band energies (12 atoms, 36 k-points, bands at 8 k-points): 5 s on 16 vCPUs (AMD EPYC).", "Together these used 7.2 vCPU-minutes."]}}